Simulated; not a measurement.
{"formula": "La2Ir2Sn", "space_group": "Immm", "property": "optical response and colour of a metal", "method": {"name": "r²SCAN", "program": "dft", "known_error": "In our tests on 21 metals, its reflectance near 633 nm missed the measured one by 4 percentage points in the median, but by 19 to 28 in copper, TiN and AuAl₂, and in an earlier test by 38 in VN."}, "notes": ["The spectrum is that of independent particles, without local fields or spin–orbit coupling. The free electrons' damping isn't calculated, but taken as 0.1 eV. The transitions between bands are smeared by 0.1 eV, and their lifetimes, which would smooth peaks and dips, are left out.", "A reflectance is a flat surface's at normal incidence, and the colour is that of its mirror reflection in daylight. They and ε are means over polarisations. The film is free-standing and has that mean ε, and the sunlight is AM1.5G. The sphere is far smaller than the wavelength, and a value for a range is a mean over photon energy. The dip is the lowest clear local minimum from 390 to 750 nm, and its place is only rough.", "r²SCAN misplaces the f levels of La, so the transitions from or to them are unreliable.", "The lowest plasmon is taken as the first energy at which ε₁ rises through zero with an ε₂ under 2, or under 5 if that zero is sharp. The strongest peak of energy loss can lie far higher. Over 8 eV ε₁ often grazes zero, so the plasmon can be many eV wide, and another zero could have counted. Its energy hasn't been tested against measurement."], "values": {"unscreened_plasma_energy_of_free_electrons_eV": 3.5, "least_unscreened_plasma_energy_over_polarisations_eV": 3.03, "polarisation_of_plasmon_and_onset": "along a", "lowest_plasmon_eV": 12.22, "interband_onset_eV": null, "reflectance_percent": {"450 nm": 46, "550 nm": 45, "633 nm": 48, "650 nm": 51}, "permittivity_at_633_nm": {"ε1": 1.5, "ε2": 15}, "dip_in_reflectance": {"wavelength_nm": 580, "reflectance_percent": 44}, "interband_ε2": {"0.5 eV": 48, "0.75 eV": 29, "1 eV": 25, "1.25 eV": 22, "1.5 eV": 27, "2 eV": 14, "3 eV": 17, "5 eV": 9.1}, "colour_CIELAB": {"L*": 73, "a*": 2, "b*": -2, "C*": 2}, "sunlight_absorbed_by_an_opaque_piece_percent": 47, "daylight_through_a_10_nm_film_percent": 28, "width_of_hyperbolic_range_eV": 0.0, "absorption_of_a_small_sphere_in_water_um2_per_um3": {"400 to 700 nm": 13, "700 to 1350 nm": 5.4}, "mean_interband_ε2_from_800_to_2500_nm": 28}, "structure": {"cell": {"a": 4.47, "b": 5.961, "c": 8.933}, "sites": [["La", "4i", 0, 0, 0.2925], ["Ir", "4g", 0, 0.2835, 0], ["Sn", "2b", 0, 0.5, 0.5]], "relaxed_in": "r²SCAN", "starting_structure": "a guess, made by putting other elements into a known structure and scaling its cell"}, "ground_state": {"method": "r²SCAN", "program": "dft", "energy_above_hull_meV_per_atom": 58, "magnetic_order": "none"}, "notes_on_the_results": {"notes": ["The free electrons' plasma energy is 3.50 eV (4.1 along a, 3.3 along b and 3.0 along c). The plasmon is given for light polarised along a, where the crystal conducts best. That polarisation's ε₁ first rises through zero at 1.20 eV, but with an ε₂ of 22 that is too damped to count as a plasmon. The lowest zero that is sharp, or has little loss, is the plasmon at 12.22 eV.", "For light polarised along a, the ε₂ of the transitions between bands is already over 1 at 0.3 eV, the lowest energy that is looked at, so no onset is given. A clear window, in which it stays under 1 just above the plasmon, is looked for only where the plasmon lies under 5 eV.", "At 633 nm, by axis, ε is −3.1 + 12i along a, 5.1 + 22i along b and 2.6 + 11i along c. Depending on the polarisation, it reflects 52% along a, 52% along b and 40% along c, a contrast of 12 points.", "The absorption of a small sphere of it in water has no strong, clear peak between 0.5 and 5 eV, but rises to 57 μm² per μm³ by 5 eV. The sphere's plasmon needs ε₁ near −3.5 and a small ε₂.", "From 2.57 eV to 3.53 eV, ε₁ is negative for one polarisation and positive for another, and that is the widest of several such stretches. But to count as hyperbolic it has to be larger in size than ε₂ in both, and no such range is 0.05 eV wide. Within that stretch it comes nearest at 3.04 eV, where ε is 1.8 + 17i along a, −4.3 + 16i along b and 8.8 + 16i along c.", "The remaining notes are on the crystal's structure and ground state.", "The crystal lies 58 meV per atom above another structure of this formula, one from OQMD in space group C2/c."]}, "run_times": {"this_property": ["r²SCAN single point with independent-particle optics (5 atoms, 576 k-points, 288-point k-mesh for the optics, 104 bands, k·p interpolation between the k-points): 2.6 min on 4 vCPUs (Intel Xeon)."]}}